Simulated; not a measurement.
{"formula": "RbAgMoBr6", "space_group": "C2/c", "property": "magnetic ground state among collinear orders", "method": {"name": "r²SCAN+U+rVV10 (U = 2.7 eV on Mo)", "program": "dft", "known_error": "On oxides and halides with a U in our tests, it told rightly whether a magnet has a net moment or is an antiferromagnet in 158 of 184, missed measured ordered moments by 0.3 μB on average, and gave an order to 10 of 11 that really have none. Its competing phases and elements may have used any of our builds. Put on one zero, their energies agreed within 0.13 meV per atom in nine of ten, but about one magnetic run in fifty ended in another state."}, "notes": ["The moments are spins alone, and a site's is that within a sphere whose radius is about 0.4 of its atom's shortest bond. That holds only a third to three quarters of a 4d or 5d ion's spin.", "A label such as Br3 counts that element's sites, in the structure's order."], "caution": "Some of these results are doubtful; see the notes after them.", "values": {"magnetic_order": "antiferromagnetic", "kind_of_order_is_decided_in_this_method": true, "net_moment_μB_per_formula_unit": 0.0, "site_moments_μB": {"Ag": [0.3, -0.3], "Mo": [2.24, -2.24], "Br3": [0.12, -0.12], "Br1": [0.11, -0.11]}, "list_of_orders_from_another_structure_or_filling": [{"order": "parallel spins on Mo with Ag opposed", "energy_meV_per_magnetic_atom": 0}, {"order": "spins opposed in none of the Mo–Mo pairs at 6.90 Å and half at 8.48 Å", "energy_meV_per_magnetic_atom": 0.9}, {"order": "spins opposed in none of the Mo–Mo pairs at 6.90 Å and all at 8.48 Å", "energy_meV_per_magnetic_atom": 1.9}, {"order": "spins opposed in 2/3 of the Mo–Mo pairs at 6.90 Å and 2/3 at 8.48 Å", "energy_meV_per_magnetic_atom": 33}, {"order": "the ground state's order (spins opposed in 2/3 of the Mo–Mo pairs at 6.90 Å and 1/3 at 8.48 Å)", "energy_meV_per_magnetic_atom": 33}]}, "structure": {"cell": {"a": 7.083, "b": 11.563, "c": 15.138, "beta": 92.18}, "sites": [["Rb", "4a", 0, 0, 0], ["Ag", "4e", 0, 0.3187, 0.25], ["Mo", "4e", 0, 0.6552, 0.25], ["Br", "8f", 0.1324, 0.4861, 0.3525], ["Br", "8f", 0.1586, 0.2003, 0.8599], ["Br", "8f", 0.1922, 0.1597, 0.3402]], "relaxed_in": "r²SCAN+U+rVV10 (U = 2.7 eV on Mo)", "starting_structure": "a calculated one from the Alexandria database"}, "ground_state": {"method": "r²SCAN+U+rVV10", "program": "dft", "energy_above_hull_meV_per_atom": 73}, "notes_on_the_results": {"notes": ["By their coarse meshes of k-points, the list's energies can be several meV off.", "The runs in the list of orders had another structure, spin state or filling of the orbitals than the ground state, so their energies don't measure the coupling of its spins.", "The crystal's relaxation began in space group P-31c with 18 atoms in the primitive cell, and didn't keep that symmetry.", "Spins are opposed in all of the Mo–Mo pairs at 6.78 Å and in none at 7.08 Å. The spins form alternating (1 0 −1) layers, 3.3 Å apart.", "This is the lowest state found from nine collinear starts. The list's distances and energies, per Mo, are from rougher runs with fewer k-points, on the structure to which parallel spins first relaxed. With the two compared states relaxed and with the full k-points, this state lies 6.5 meV per Mo below the state whose large Mo spins are parallel. The list leaves out further states, from +33 up.", "This order ends lower than in the list, after a relaxation that strains the crystal by up to 3.9% and shifts atoms by up to 0.29 Å.", "Parallel spins gain 89 meV per Mo on leaving the crystal's symmetry, under which the electrons share a degenerate level's orbitals equally. That comes from filling some of those orbitals rather than others, together with the distortion, and mostly from the filling if the atoms hardly move. The comparison of the orders allows for it.", "The electrons with a U may settle in several states, and this is the lowest that a search found in this cell.", "The gap in r²SCAN+U+rVV10 may be too narrow, but a U on Mo or W can also open a gap in a crystal that is really a metal."]}}